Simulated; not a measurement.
{"series": "O on P's site in BP, at each charge, as a scatterer of heat", "what_changes": "the charge", "about": "These values are gathered from the members' own records, and the series may have further members that aren't given here. A pair of members is compared in the methods that have both. The methods disagree on it if two put it in opposite orders, each by more than any stated margin, and it's otherwise too close to tell if one is within that margin. Signs are counted likewise. A percentage is null where the mean size is within the margin. Agreement between methods doesn't show that they're right.", "quantities": [{"quantity": "the thermal resistivity that 1e20 defects per cm³ add at 300 K, in m K/kW", "methods_and_checks": ["Each value is from VASP's force constants in that method, our T-matrix for one defect, and phono3py's Boltzmann equation, with our own sum over the three lowest branches. HSE06 and PBEsol take part of their force constants from r²SCAN, so the three aren't independent. Scattering by free carriers is left out, and for dopants that give them the measured added resistivity is typically four times r²SCAN's. For other impurities r²SCAN's is typically off by a factor of 1.6, either way. Both missed our pass mark of 1.5. Defects nearly always lower the conductivity, so the tally of signs says little here."], "members": [{"member": "a charge of +1", "r²SCAN": 2.82, "HSE06": 2.73, "PBEsol": 3.06}, {"member": "a charge of 0", "r²SCAN": 2.17, "HSE06": 2.12, "PBEsol": 2.33}, {"member": "a charge of −1", "note": "In r²SCAN the guest has moved 0.6 Å off the site of the P that it replaces, so it isn't a plain substitution.", "r²SCAN": 4.58, "HSE06": 4.69, "PBEsol": 4.99}], "agreement": {"all methods": {"on_each_member's_sign": {"agree": 3, "disagree": 0}, "on_each_pair's_order": {"agree": 3, "disagree": 0}}, "HSE06 against r²SCAN": {"on_each_member's_sign": {"agree": 3, "disagree": 0}, "on_each_pair's_order": {"agree": 3, "disagree": 0}, "mean_difference": -0.01, "mean_absolute_difference_as_percent_of_the_mean_size": 2.6, "mean_absolute_difference_in_changes_between_members_as_percent_of_their_mean_size": 8.3}, "PBEsol against r²SCAN": {"on_each_member's_sign": {"agree": 3, "disagree": 0}, "on_each_pair's_order": {"agree": 3, "disagree": 0}, "mean_difference": 0.27, "mean_absolute_difference_as_percent_of_the_mean_size": 8.5, "mean_absolute_difference_in_changes_between_members_as_percent_of_their_mean_size": 10.4}}}, {"quantity": "the fall in the conductivity, as a mean over directions, at 300 K with 1e20 defects per cm³, in per cent", "methods_and_checks": ["Each value is from VASP's force constants in that method, our T-matrix for one defect, and phono3py's Boltzmann equation, with our own sum over the three lowest branches. HSE06 and PBEsol take part of their force constants from r²SCAN, so the three aren't independent. Scattering by free carriers is left out, and for dopants that give them the measured added resistivity is typically four times r²SCAN's. For other impurities r²SCAN's is typically off by a factor of 1.6, either way. Both missed our pass mark of 1.5. Defects nearly always lower the conductivity, so the tally of signs says little here."], "members": [{"member": "a charge of +1", "r²SCAN": 56.0, "HSE06": 58.3, "PBEsol": 59.3}, {"member": "a charge of 0", "r²SCAN": 49.5, "HSE06": 52.1, "PBEsol": 52.5}, {"member": "a charge of −1", "note": "In r²SCAN the guest has moved 0.6 Å off the site of the P that it replaces, so it isn't a plain substitution.", "r²SCAN": 67.4, "HSE06": 70.7, "PBEsol": 70.4}], "agreement": {"margin": 1.0, "all methods": {"on_each_member's_sign": {"agree": 3, "disagree": 0}, "on_each_pair's_order": {"agree": 3, "disagree": 0}}, "HSE06 against r²SCAN": {"on_each_member's_sign": {"agree": 3, "disagree": 0}, "on_each_pair's_order": {"agree": 3, "disagree": 0}, "mean_difference": 2.73, "mean_absolute_difference_as_percent_of_the_mean_size": 4.7, "mean_absolute_difference_in_changes_between_members_as_percent_of_their_mean_size": 5.6}, "PBEsol against r²SCAN": {"on_each_member's_sign": {"agree": 3, "disagree": 0}, "on_each_pair's_order": {"agree": 3, "disagree": 0}, "mean_difference": 3.1, "mean_absolute_difference_as_percent_of_the_mean_size": 5.4, "mean_absolute_difference_in_changes_between_members_as_percent_of_their_mean_size": 1.7}}}, {"quantity": "the guest's mean stiffness against being moved alone, as a change in per cent from that of the atom that it replaces", "methods_and_checks": ["Each value is from VASP's force constants in that method, our T-matrix for one defect, and phono3py's Boltzmann equation, with our own sum over the three lowest branches. HSE06 and PBEsol take part of their force constants from r²SCAN, so the three aren't independent. Scattering by free carriers is left out, and for dopants that give them the measured added resistivity is typically four times r²SCAN's. For other impurities r²SCAN's is typically off by a factor of 1.6, either way. Both missed our pass mark of 1.5."], "members": [{"member": "a charge of +1", "r²SCAN": -51.0, "HSE06": -46.0, "PBEsol": -46.0}, {"member": "a charge of 0", "r²SCAN": -47.0, "HSE06": -41.0, "PBEsol": -45.0}, {"member": "a charge of −1", "note": "In r²SCAN the guest has moved 0.6 Å off the site of the P that it replaces, so it isn't a plain substitution.", "r²SCAN": -35.0, "HSE06": -34.0, "PBEsol": -39.0}], "agreement": {"margin": 2.0, "all methods": {"on_each_member's_sign": {"agree": 3, "disagree": 0}, "on_each_pair's_order": {"agree": 2, "disagree": 0, "too_close_to_tell": 1}}, "HSE06 against r²SCAN": {"on_each_member's_sign": {"agree": 3, "disagree": 0}, "on_each_pair's_order": {"agree": 3, "disagree": 0}, "mean_difference": 4.0, "mean_absolute_difference_as_percent_of_the_mean_size": 9.0, "mean_absolute_difference_in_changes_between_members_as_percent_of_their_mean_size": 31.3}, "PBEsol against r²SCAN": {"on_each_member's_sign": {"agree": 3, "disagree": 0}, "on_each_pair's_order": {"agree": 2, "disagree": 0, "too_close_to_tell": 1}, "mean_difference": 1.0, "mean_absolute_difference_as_percent_of_the_mean_size": 8.3, "mean_absolute_difference_in_changes_between_members_as_percent_of_their_mean_size": 56.2}}}]}